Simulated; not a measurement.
{"formula": "Cs2CuF5", "space_group": "P4/mmm", "property": "relaxed structure and formation energy", "method": {"name": "r²SCAN", "program": "dft", "known_error": "On oxides and halides in our tests, it missed measured formation enthalpies by 0.07 eV per atom and volumes by 1% on average. Its competing phases and elements may have used any of our builds. Put on one zero, their energies agreed within 0.13 meV per atom in nine of ten, but about one magnetic run in fifty ended in another state."}, "notes": ["A learned potential took the relaxation's first steps, and DFT finished it. No distortion of lower symmetry was looked for, except any that an order of spins or orbitals brings, so the crystal may be unstable against one.", "The hull is built from a list of measured and predicted phases of these elements, in the same method. Most of those were relaxed by a learned potential and then loosely by DFT, which in a few left the potential's cell as it was.", "In our tests the cohesive energies of 22 transition metals missed by 0.4 eV per atom on average, and a compound carries its elements' errors in proportion.", "A label such as F1 counts that element's sites, in the structure's order.", "The formation energy is relative to bcc Cs, fcc Cu and F₂ molecules.", "Our list of phases has no other structure of this formula, so none was compared.", "Its gap is called direct or indirect in the zone of the magnetic cell, which is twice as large as the crystal's primitive cell and folds its bands.", "r²SCAN can choose the wrong magnetic order, or give one to a crystal that really has none."], "caution": "Some of these results are doubtful; see the notes after them.", "structure": {"cell": {"a": 6.574, "c": 3.917}, "sites": [["Cs", "2e", 0, 0.5, 0.5], ["Cu", "1a", 0, 0, 0], ["F", "1b", 0, 0, 0.5], ["F", "4j", 0.202, 0.202, 0]], "relaxed_in": "r²SCAN", "before_relaxation": {"source": "a calculated one from the Alexandria database", "space_group": "P4/mmm", "cell": {"a": 6.493, "c": 4.159}, "sites": [["Cs", "2e", 0, 0.5, 0.5], ["Cu", "1a", 0, 0, 0], ["F", "1b", 0, 0, 0.5], ["F", "4j", 0.2057, 0.2057, 0]]}}, "values": {"formation_energy_eV_per_atom": -2.443, "energy_above_hull_meV_per_atom": 0, "cohesive_energy_eV_per_atom": 3.65, "band_gap_eV": 1.27, "gap_is_direct": false, "least_direct_gap_eV": 1.29, "density_g_per_cm3": 4.16, "volume_Å3_per_atom": 21.16, "magnetic_order": "antiferromagnetic", "kind_of_order_is_decided_in_this_method": true, "net_moment_μB_per_formula_unit": 0.0, "dimensions_of_bonding": 3, "is_polar": false, "nearest_neighbours_Å": {"Cu–F": 1.88, "Cs–F": 3.07}, "neighbours": {"Cs": "10 F (8 at 3.07 and 2 at 3.29 Å)", "Cu": "6 F (4 at 1.88 and 2 at 1.96 Å) [CuF₆ octahedron]", "F1": "2 Cu at 1.96 Å (180° apart) and 4 Cs at 3.29 Å", "F2": "1 Cu at 1.88 Å and 4 Cs at 3.07 Å"}, "shortest_distances_of_other_pairs_Å": {"Cs–Cu": 3.83, "Cs–Cs": 3.92, "Cu–Cu": 3.92}, "lowest_mixture_of_other_formulas": [{"formula": "Cs3CuF6", "space_group": "P-1", "share_of_atoms": 0.625, "formation_energy_eV_per_atom": -2.551, "structure_is_from": "Alexandria"}, {"formula": "CsCuF4", "space_group": "P4/mmm", "share_of_atoms": 0.375, "formation_energy_eV_per_atom": -2.202, "structure_is_from": "our own calculations"}], "energy_above_that_mixture_meV_per_atom": -23}, "notes_on_the_results": {"notes": ["Through its 6 F, Cu shares corners with 2 Cu (Cu–F–Cu 180°). That count leaves out Cs.", "Without a U, the gap in r²SCAN of a compound with moments on an open d shell can be several times too narrow."]}, "run_times": {"relaxation_and_ground_state": ["The learned potential PET-MAD, first guess at the structure, which DFT may not use (8 atoms): 14 s on 4 vCPUs (Intel Xeon).", "r²SCAN single point, 11 runs: from 10 s (8 atoms, 128 k-points, light settings) to 29 s (16 atoms, 64 k-points, spin-polarised, light settings) on 4 vCPUs (Intel Xeon), summing to 4.1 min.", "r²SCAN relaxation, 2 runs (spin-polarised): 14 s (16 atoms, 3×3×3 k-mesh, 5 steps) and 18 s (8 atoms, 216 k-points, 7 steps) on 16 vCPUs (Intel Xeon).", "r²SCAN relaxation (8 atoms, 128 k-points, spin-polarised, 2 steps): 17 s on 4 vCPUs (Intel Xeon).", "r²SCAN single point with band energies, 2 runs (16 atoms, 5×5×5 k-mesh, spin-polarised): 10 s (bands at 31 k-points) and 38 s (bands at 38 k-points) on 16 vCPUs.", "Together these used 40 vCPU-minutes."]}}